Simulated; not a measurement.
{"formula": "Mg2SiS4", "space_group": "Pnma", "property": "lattice thermal conductivity", "of": {"temperature_K": 300}, "method": {"name": "the phonons' Boltzmann equation with three-phonon, four-phonon and isotope scattering, and wave-like tunnelling between branches, on forces from r²SCAN", "program": "The DFT code, phono3py 4.13 and FourPhonon 1.3, with our own scripts for the force constants", "known_error": "In our test of r²SCAN near 300 K on 44 crystals that are bonded in three dimensions, it lay typically 13% above single crystals' measured values and 50% above polycrystals', and one in ten was off by a factor of 2."}, "notes": ["The crystal is taken as perfectly ordered, and any mixing of its elements on one kind of site, as in a solid solution, would usually lower the conductivity, and greatly if their masses differ widely.", "The conductivity is a mean over directions, for the perfect lattice as it is at 0 K, whether or not that survives to this temperature.", "The force constants were fitted to the forces in 50 randomly displaced supercells, with Born charges found by perturbation theory with r²SCAN.", "The strongest bonds set the cubic forces' share, which says little of a loosely held atom.", "The carriers' medians are weighted by the heat that each mode carries, and that of the free path needn't be the product of the other two. These medians follow whichever modes still carry the heat, so more scattering can raise them.", "The carriers' speed along a direction is only its part that way, and the figures that name no direction are of the mean.", "Branches are counted from the lowest at each wavevector.", "The phonons' mesh has 189 wavevectors, and a listed mode's share of the heat is that of all its equivalent wavevectors together. The modes nearest Γ also stand for the longer waves that the mesh misses, so their shares, and those of the lowest frequencies, depend on the mesh.", "Tunnelling between branches is in the conductivity, and is left out of the shares of the heat and of the medians.", "The grains' walls are taken to scatter every phonon. The values by axis within one grain have the bulk crystal's tunnelling.", "An element's sites are numbered in the order in which the structure lists them.", "Wavevectors q are in the reciprocal axes of the conventional cell.", "The remaining notes are on the crystal's structure and ground state.", "The gap in r²SCAN is typically 20 to 30% too narrow, by our tests."], "structure": {"cell": {"a": 12.722, "b": 7.434, "c": 5.926}, "sites": [["Mg", "4a", 0, 0, 0], ["Mg", "4c", 0.2312, 0.25, 0.4927], ["Si", "4c", 0.4105, 0.25, 0.9059], ["S", "4c", 0.065, 0.25, 0.739], ["S", "4c", 0.4078, 0.25, 0.2611], ["S", "8d", 0.1661, 0.5242, 0.2533]], "relaxed_in": "r²SCAN", "starting_structure": "a calculated one from the Materials Project"}, "values": {"conductivity_W_per_m_K": 4.7, "conductivity_by_axis_W_per_m_K": {"a": 3.2, "b": 4.3, "c": 6.5}, "isotopically_pure_conductivity_W_per_m_K": 4.8, "conductivity_in_100_nm_grains_W_per_m_K": 3.3, "conductivity_by_axis_within_one_100_nm_grain_W_per_m_K": {"a": 2.3, "b": 3.2, "c": 4.5}, "frequency_below_which_heat_is_carried_in_100_nm_grains_cm-1": {"50%": 83, "90%": 199}, "percent_of_heat_by_the_lowest_three_branches_in_100_nm_grains": 49, "lattice_thermal_diffusivity_mm2_per_s": 2.6, "isochoric_heat_capacity_MJ_per_m3_K": 1.78, "heat_carriers": {"median_free_path_nm": 29, "median_speed_km_per_s": 3.5, "median_lifetime_ps": 7.4, "percent_of_heat_capacity_that_carries_half_the_heat": 0.96}, "heat_carriers_along_the_best_direction": {"median_speed_km_per_s": 2.6, "median_lifetime_ps": 7.1, "percent_of_heat_capacity_that_carries_half_the_heat": 0.65}, "heat_carriers_along_the_worst_direction": {"median_speed_km_per_s": 2.4, "median_lifetime_ps": 10, "percent_of_heat_capacity_that_carries_half_the_heat": 0.35}, "frequency_below_which_heat_is_carried_cm-1": {"50%": 68, "90%": 164}, "percent_of_heat_by_frequency_cm-1": {"0 to 50": 35, "50 to 75": 19, "75 to 100": 19, "100 to 125": 10, "125 to 150": 6, "150 to 175": 3, "175 to 200": 2, "200 to 225": 2, "225 to 250": 1, "over 250": 4}, "percent_of_heat_by_branch": {"1": 17, "2": 25, "3": 19, "4": 6, "5": 5, "6": 2, "7 to 84": 25}, "modes_that_carry_the_most_heat": [{"branch": 3, "at": "q = (0, 0, 1/9)", "equivalent_wavevectors": 2, "frequency_cm-1": 49, "speed_km_per_s": 7.7, "lifetime_ps": 42, "percent_of_heat": 6.7}, {"branch": 2, "at": "q = (1/3, 0, 1/9)", "equivalent_wavevectors": 4, "frequency_cm-1": 43, "speed_km_per_s": 3.8, "lifetime_ps": 41, "percent_of_heat": 4.0}, {"branch": 2, "at": "q = (0, 1/7, 1/9)", "equivalent_wavevectors": 4, "frequency_cm-1": 37, "speed_km_per_s": 4.0, "lifetime_ps": 44, "percent_of_heat": 3.6}, {"branch": 2, "at": "q = (1/3, 1/7, 1/9)", "equivalent_wavevectors": 8, "frequency_cm-1": 50, "speed_km_per_s": 3.8, "lifetime_ps": 21, "percent_of_heat": 3.3}, {"branch": 3, "at": "q = (0, 1/7, 0)", "equivalent_wavevectors": 2, "frequency_cm-1": 40, "speed_km_per_s": 6.1, "lifetime_ps": 27, "percent_of_heat": 2.8}, {"branch": 3, "at": "q = (1/3, 0, 0)", "equivalent_wavevectors": 2, "frequency_cm-1": 53, "speed_km_per_s": 5.5, "lifetime_ps": 16, "percent_of_heat": 2.2}, {"branch": 3, "at": "q = (0, 1/7, 1/9)", "equivalent_wavevectors": 4, "frequency_cm-1": 60, "speed_km_per_s": 6.7, "lifetime_ps": 9.0, "percent_of_heat": 2.1}, {"branch": 5, "at": "q = (1/3, 1/7, 1/9)", "equivalent_wavevectors": 8, "frequency_cm-1": 78, "speed_km_per_s": 5.7, "lifetime_ps": 5.4, "percent_of_heat": 1.9}], "heat_capacity_weighted_anharmonic_linewidth_percent_of_frequency": 1.5, "cubic_forces_at_classical_thermal_displacements_percent_of_harmonic": 16, "four_phonon_percent_of_heat_carrying_phonons_scattering": 5, "tunnelling_percent_of_conductivity": 9}, "ground_state": {"method": "r²SCAN", "program": "dft", "energy_above_hull_meV_per_atom": 0, "magnetic_order": "none"}, "notes_on_the_results": {"notes": ["The conductivity would be 6% higher without four-phonon scattering, and unchanged in the relaxation-time approximation.", "Our own correction for the longest sound waves, which phono3py's mesh samples poorly, gives 13% of the conductivity.", "Tunnelling isn't calculated again for the mean values without four-phonon scattering, with one isotope of each element and in grains, but is held at 0.42 W/(m K).", "By the fitted force constants, the lowest optical mode at Γ is 70 cm⁻¹, moving the atoms mostly along b, with 65% of its kinetic energy on S (27% on S1 and 19% on S2), 22% on Mg (21% on Mg1) and 13% on Si; and the lowest mode of the waves that double the cell, at q = (1/2, 0, 0), is 44 cm⁻¹, moving the atoms mostly along b, with 63% of its kinetic energy on S (29% on S3 and 18% on S1), 24% on Mg (13% on Mg1 and 10% on Mg2) and 14% on Si.", "A separate calculation of its harmonic spectrum, by frozen waves, found no imaginary mode at its own wavevectors."]}, "run_times": {"this_property": ["Drawing of randomly displaced supercells: 3 s on 4 vCPUs (AMD EPYC).", "r²SCAN single point, 54 runs: from 15 s (140 atoms, 2 k-points) to 66 s (140 atoms, 6 k-points) on 16 vCPUs, summing to 25 min.", "r²SCAN DFPT permittivity and Born charges with their ground state (28 atoms, 16 k-points, further k-points of its own for the field's response): 49 s on 16 vCPUs (AMD EPYC).", "phono3py and FourPhonon, phonon Boltzmann transport with three-phonon scattering and randomly sampled four-phonon processes, after a fit of force constants to given forces (28 atoms, 189 three-phonon q-points): 6.1 min on 16 vCPUs (AMD EPYC).", "Together these used 8.6 vCPU-hours."]}}